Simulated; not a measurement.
{"formula": "SiC", "space_group": "P6_3mc", "property": "Pockels effect", "method": {"name": "r²SCAN perturbation theory for χ⁽²⁾, the Raman tensors, the Born charges and the vibrations at Γ, in a clamped cell at 0 K and at low optical frequency", "program": "Our DFT code for χ⁽²⁾, the Raman tensors and the refractive indices, 0.2.0 for the vibrations, the Born charges and the clamped permittivity, and 0.2.0 for the crystal's structure, with our own scripts for combining those by Veithen, Gonze and Ghosez's formula", "known_error": "In our tests on ten bulk crystals with gaps over 1.5 eV in r²SCAN, a main entry was typically 16% from the measured one and 0.6 to 1.3 times it, but three or four times off against films of AlN and GaN, and other entries were rougher."}, "notes": ["r is in Voigt's notation, with x along a and z along c. Symmetry gives the entries that aren't listed, and all change sign in the inverted crystal.", "Each largest value is over all polarisations of the light and directions of the field. The field's sense, which isn't given, is the one that makes r positive, and its parts' signs follow that.", "A field E changes the refractive index n by −n³rE/2.", "The remaining notes are on the crystal's structure and ground state.", "A crystal with this formula and space group has been made, but this one began from another, predicted structure, and needn't have the same arrangement of atoms.", "The gap in r²SCAN is typically 20 to 30% too narrow, by our tests."], "caution": "The crystal's structure or ground state is in some doubt; see the notes after the results.", "values": {"largest_r_pm_per_V": 0.31, "largest_n3r_pm_per_V": 5.36, "largest_n3r_over_the_permittivity_along_the_field_pm_per_V": 0.54, "of_the_largest_r": {"light_polarised": "at θ = 54° from z, at any φ", "field": "at θ = 63° from z and at the light's φ", "electrons_part_pm_per_V": 0.49, "ions_part_pm_per_V": -0.17, "clamped_permittivity_along_the_field": 9.88, "vibrations_that_give_most": [{"frequency_cm-1": 801, "part_pm_per_V": -0.2, "kinetic_energy": "70% on C and 30% on Si"}, {"frequency_cm-1": 786, "part_pm_per_V": 0.03, "kinetic_energy": "70% on C and 30% on Si"}]}, "r_pm_per_V": {"r51": 0.29, "r13": 0.27, "r33": -0.09}, "electrons_parts_pm_per_V": {"r51": 0.53, "r13": 0.55, "r33": -0.8}, "ions_parts_pm_per_V": {"r51": -0.24, "r13": -0.28, "r33": 0.71}, "refractive_indices_for_light_polarised": {"across c": 2.561, "along c": 2.611}}, "measured": ["Measured: refractive index 2.6508 (4H, at 616 nm, in the basal plane, prism).", "Measured: refractive index 2.7771 (4H, at 467 nm, along c, prism).", "Measured: refractive index 2.6365 (4H, at 671 nm, in the basal plane).", "Measured: refractive index 2.561 (4-layer polytype, in the basal plane, 300 K, Cauchy fit).", "Measured: refractive index 2.712 (4H, along c)."], "structure": {"cell": {"a": 3.078, "c": 10.076}, "sites": [["Si", "2a", 0, 0, 0], ["Si", "2b", "1/3", "2/3", 0.25], ["C", "2a", 0, 0, 0.1874], ["C", "2b", "1/3", "2/3", 0.4381]], "relaxed_in": "r²SCAN", "starting_structure": "a calculated one from the Alexandria database"}, "ground_state": {"method": "r²SCAN", "program": "our DFT code", "energy_above_hull_meV_per_atom": 0, "magnetic_order": "none"}, "notes_on_the_results": {"notes": ["The electrons' response keeps r²SCAN's own gap, which is about 3.0 eV on its k-mesh, though a mesh can miss the band edges. The cell is clamped, as above its acoustic resonances, so the part that a piezoelectric strain adds is left out.", "The product n³r is largest for about the same light and field as r.", "The ratio of n³r to the clamped permittivity along the field is largest for about the same light and field as r.", "The structure was relaxed with older ones, and in this build has forces of up to 0.02 eV/Å. The vibrations and the Born charges have the older ones too.", "The remaining notes are on the crystal's structure and ground state.", "Another structure of this formula is level with the crystal within the error of its estimate. The estimate rests on a stored DFT result in VASP's r²SCAN, shifted by a fit to the scale of our DFT code's r²SCAN. Only the shift depends on a structure that a learned potential relaxed."]}, "run_times": {"this_property": ["Our DFT code, r²SCAN DFPT Γ-point phonons, permittivity and Born charges with their ground state (8 atoms, 192 k-points, 256-point k-mesh for the field's response in a reduced basis): 58 s on 16 vCPUs (AMD EPYC).", "Our DFT code, r²SCAN DFPT Raman tensors and χ⁽²⁾ with their ground state (8 atoms, 50 k-points, further k-points of its own for the field's response): 35 s on 16 vCPUs (Intel Xeon).", "Together these used 25 vCPU-minutes."]}}